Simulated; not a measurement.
{"material": "amorphous Ge₂₂Sb₂₀S₃₉Se₁₉", "nominal_atomic_percent": {"Ge": 22.0, "S": 39.0, "Sb": 20.0, "Se": 19.0}, "how_its_cells_were_made": "A learned potential (a NEP) cooled 6 melts of about 100 atoms (starting temperature 1200 K) at 0.7 K/ps, under 0.3 GPa, and another, PET-MAD, annealed them. VASP, in r²SCAN+rVV10 without spin, then relaxed each glass's atoms and volume at 0 K. The melts were cooled under a load, which was chosen to bring six trial glasses near their measured densities. So fast a quench leaves more disorder than a real glass has, and the composition may really crystallise or unmix.", "cell": "Number 1 of 6. One cell's values scatter about the glass's.", "atoms_in_the_cell": {"Ge": 22, "S": 39, "Sb": 20, "Se": 19}, "structure": {"method": "A learned potential's quench, last relaxed in r²SCAN+rVV10 by our DFT code.", "cubic_cell_side_angstrom": 13.942, "positions_angstrom": {"Ge": [[4.11, 3.85, 12.16], [7.13, 13.63, 10.58], [4.78, 5.23, 4.77], [11.59, 3.31, 1.45], [8.44, 7.44, 5.03], [2.54, 9.24, 11.14], [11.2, 13.51, 5.96], [10.6, 7.75, 11.1], [8.54, 13.76, 13.51], [7.25, 6.4, 2.88], [5.25, 11.51, 12.46], [11.71, 2.36, 10.4], [8.15, 8.82, 8.91], [0.3, 9.48, 13.03], [8.27, 2.97, 10.15], [2.13, 7.56, 4.37], [1.09, 3.44, 10.25], [5.8, 11.22, 1.96], [9.3, 1.44, 3.48], [12.78, 0.45, 3.15], [7.87, 8.39, 1.54], [11.14, 10.31, 6.81]], "S": [[1.74, 0.4, 13.57], [0.12, 12.63, 2.88], [10.28, 8.52, 4.01], [5.77, 12.81, 6.19], [4.77, 2.4, 13.68], [12.69, 1.12, 5.29], [10.03, 1.76, 9.12], [2.42, 11.4, 10.5], [0.05, 9.83, 7.99], [4.86, 13.5, 11.09], [12.74, 8.32, 0.21], [12.3, 5.3, 0.79], [6.05, 10.8, 9.1], [2.52, 9.38, 13.41], [7.6, 1.44, 12.03], [5.99, 9.36, 0.72], [3.12, 5.46, 6.26], [3.13, 0.81, 2.77], [3.16, 2.61, 10.47], [11.42, 11.63, 4.84], [4.41, 3.68, 3.21], [6.41, 4.08, 5.86], [0.38, 8.58, 10.98], [8.31, 7.73, 11.68], [4.13, 11.11, 3.47], [11.02, 10.05, 10.65], [10.36, 7.6, 8.76], [1.55, 9.14, 2.66], [11.3, 4.56, 10.72], [10.48, 13.31, 12.01], [10.46, 2.49, 13.66], [5.19, 12.82, 0.54], [0.35, 3.45, 12.38], [5.8, 4.93, 11.21], [6.99, 6.98, 7.94], [9.89, 5.84, 5.85], [13.49, 2.25, 2.02], [7.29, 1.72, 2.59], [4.08, 8.03, 10.22]], "Sb": [[5.04, 6.98, 12.39], [7.59, 12.34, 7.84], [11.03, 11.01, 12.87], [2.27, 12.82, 1.46], [8.98, 5.6, 8.1], [12.83, 6.31, 3.62], [13.85, 11.91, 9.23], [5.47, 10.46, 5.43], [1.1, 10.9, 6.01], [4.09, 12.32, 8.84], [13.49, 4.89, 7.14], [13.12, 9.06, 2.62], [12.23, 1.08, 12.71], [8.91, 6.61, 13.78], [2.57, 2.35, 0.91], [9.58, 10.21, 2.35], [5.62, 1.94, 4.48], [12.94, 5.58, 12.25], [4.84, 3.59, 8.08], [1.68, 3.64, 5.39]], "Se": [[11.18, 12.58, 8.15], [10.64, 13.82, 2.27], [1.05, 5.57, 9.2], [7.76, 11.7, 12.23], [6.79, 5.32, 0.66], [3.32, 1.92, 6.88], [8.56, 10.11, 6.7], [1.3, 5.54, 3.09], [2.85, 5.66, 13.02], [10.28, 3.63, 3.37], [3.36, 9.98, 6.97], [7.69, 11.69, 3.35], [1.1, 13.16, 7.29], [5.04, 7.24, 3.66], [13.7, 7.28, 5.96], [13.56, 11.73, 13.03], [6.68, 1.79, 8.54], [9.1, 0.72, 5.75], [13.67, 1.97, 9.0]]}}, "density": {"method": "The volume that VASP's r²SCAN+rVV10 gave after the learned potential's quench.", "known_error": "It was about 4% under the measured density in 32 chalcogenide glasses and films.", "g_per_cm3": 4.16}, "thermal_conductivity": {"method": "Calculated by the harmonic theory of Allen and Feldman, in r²SCAN+rVV10 without spin, by our plane-wave PAW DFT code. That relaxed the cell's atoms again at its volume, to 0.003 eV/Å, and found its force constants by perturbation theory, at 300 eV and Γ. They were interpolated to 4×4×4 wavevectors, with the long-ranged forces of the Born charges. A mode's diffusivity sums its couplings to the others by the heat flux, and we gave that sum's delta function a Gaussian's standard deviation of 0.47 meV, which is four spacings of the lower half of the modes. The modes have Bose–Einstein statistics, and the structure is frozen at every temperature. Anharmonicity, the long free paths of sound waves, any electrons' heat and a film's interfaces are left out.", "known_error": "It usually reads low, and it failed its check on changes. For about 35 chalcogenide glasses and films at room temperature, it gave a median of about 0.75 of the measured value, and 0.6 to 1.15 for eight in ten. Most bulk selenides read about 0.7, as did Ge₂Sb₂Te₅, the best-measured film, while one laboratory's films and two Te-rich glasses mostly read high. It followed the changes among bulk Ge–Ga–Se glasses, but among like tellurides it did worse than assuming none. Other temperatures are unchecked, and many such glasses soften or crystallise below 600 K.", "at_300_k_w_per_m_k": 0.181, "along_x_y_and_z_at_300_k_w_per_m_k": [0.188, 0.152, 0.203], "by_temperature_w_per_m_k": {"100 K": 0.155, "150 K": 0.169, "200 K": 0.175, "250 K": 0.179, "300 K": 0.181, "400 K": 0.183, "500 K": 0.184, "600 K": 0.184}}, "dielectric_response": {"method": "Perturbation theory in r²SCAN+rVV10 by our DFT code, on one shifted k-point, with the ions' part from the harmonic modes at Γ. One soft mode can dominate that part in a cell.", "known_error": "These weren't checked against measurements, and defect levels in a quenched cell's gap can inflate them. In 99 chalcogenide cells the electronic constant was a median 6% above that of a method in VASP, and the static one 9%.", "electronic_dielectric_constant": 8.2, "static_dielectric_constant": 17.7, "mean_born_charges_e": {"Ge": 2.36, "S": -1.96, "Sb": 2.83, "Se": -1.7}}, "run_times": ["r²SCAN+rVV10 relaxation, perturbation theory with a field and Allen–Feldman sums in our DFT code (100 atoms): 764 s on 16 vCPUs (AMD EPYC)."]}